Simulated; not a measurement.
{"formula": "Mg3ZnO4", "space_group": "P-43m", "property": "elastic stiffness", "method": {"name": "r²SCAN, from the stresses under strains of about 1% with the atoms relaxed, at 0 K", "program": "dft", "known_error": "In our tests of r²SCAN on semiconductors and insulators without moments, the bulk modulus was typically 6% from the measured one (167 crystals), and the shear modulus 4%, mostly too high (57)."}, "notes": ["The constants are the independent ones, in Voigt's notation.", "The first three moduli are a polycrystal's, as Hill's means of Reuss's and Voigt's bounds, and they give the sound speeds and the Debye temperature. The hydrostatic bulk modulus is a single crystal's, in the limit of zero pressure. The minimum conductivity is Cahill's estimate of what vibrations alone would carry in the same solid fully disordered, at high temperature, and isn't the crystal's.", "An elastically stable crystal can still have unstable vibrations.", "The remaining notes are on the crystal's structure and ground state.", "The gap in r²SCAN is typically 20 to 30% too narrow, by our tests."], "caution": "Some of these results are doubtful; see the notes after them.", "structure": {"cell": {"a": 4.557}, "sites": [["Mg", "3c", 0, 0.5, 0.5], ["Zn", "1a", 0, 0, 0], ["O", "4e", 0.2518, 0.2518, 0.2518]], "relaxed_in": "r²SCAN", "starting_structure": "a calculated one from the Alexandria database"}, "values": {"bulk_modulus_GPa": 131, "shear_modulus_GPa": 48.3, "young_modulus_GPa": 129, "poisson_ratio": 0.34, "elastically_stable": true, "elastic_constants_GPa": {"C11": 160, "C12": 116, "C44": 81.5}, "density_g_per_cm3": 3.55, "hydrostatic_bulk_modulus_GPa": 131, "bulk_modulus_bounds_GPa": [131, 131], "shear_modulus_bounds_GPa": [39.0, 57.7], "universal_anisotropy_index": 2.4, "bulk_over_shear_modulus": 2.71, "young_moduli_along_x_y_z_GPa": [62.2, 62.2, 62.2], "linear_compressibilities_along_x_y_z_per_TPa": [2.54, 2.54, 2.54], "longitudinal_sound_speed_km_per_s": 7.42, "transverse_sound_speed_km_per_s": 3.69, "mean_sound_speed_km_per_s": 4.14, "debye_temperature_K": 541, "minimum_lattice_thermal_conductivity_W_per_m_K": 1.6}, "ground_state": {"method": "r²SCAN", "program": "dft", "energy_above_hull_meV_per_atom": 107, "magnetic_order": "none"}, "notes_on_the_results": {"notes": ["The crystal is so anisotropic that its polycrystal's shear modulus, and what follows from that, is only a rough guide.", "The remaining notes are on the crystal's structure and ground state.", "Another structure of this formula, one from the Materials Project in space group Pm-3m, lies 85 meV per atom below the crystal."]}, "run_times": {"this_property": ["r²SCAN relaxation in a fixed cell for the elastic constants, 2 runs (8 atoms, 256 k-points): 26 s (4 steps) and 26 s (5 steps) on 4 vCPUs (AMD EPYC)."]}}